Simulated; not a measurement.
{"formula": "Sr2CuGaO3S", "space_group": "P4/nmm", "property": "point defect", "of": {"defect": "S vacancy"}, "method": {"name": "DD-RSH-CAM supercell at one k-point, with the atoms held where r²SCAN left them after a search in PBEsol, and corrected for its size", "program": "VASP 6.6.1, with our DFT code for the band gap and the permittivities, and pydefect 0.10.1 for the correction", "known_error": "Seven anion vacancies' levels were 0.2 eV from measured ones on average."}, "notes": ["Charges from +2 to 0 were calculated, in a supercell of 128 atoms whose images lie 10.9 Å apart. There, at one mean-value k-point, away from Γ, VASP relaxed six defect structures with PBEsol, and then, with r²SCAN, the best at each charge that the defect held. A relaxation stops, often at its first step in the second functional, once it is predicted to gain under 4 meV more in the first or 8 meV in the second, and that gain is counted. One that runs out of steps may have up to 50 meV left. The size correction (after Kumagai and Oba) uses a static permittivity of 13.2 to 16.0 by axis.", "The remaining notes are on the crystal's structure and ground state.", "r²SCAN puts Cu's and Ag's filled d levels too high, so such a compound's gap is typically 0.8 to 1.5 eV too narrow, and can close."], "caution": "Some of these results are doubtful; see the notes after them.", "structure": {"origin_choice": 2, "cell": {"a": 3.858, "c": 15.749}, "sites": [["Sr", "2c", 0.25, 0.25, 0.1843], ["Sr", "2c", 0.25, 0.25, 0.4133], ["Cu", "2a", 0.75, 0.25, 0], ["Ga", "2c", 0.25, 0.25, 0.6884], ["O", "2c", 0.25, 0.25, 0.5693], ["O", "4f", 0.75, 0.25, 0.2884], ["S", "2c", 0.25, 0.25, 0.9099]], "relaxed_in": "r²SCAN", "starting_structure": "a calculated one from the Materials Project"}, "values": {"host_band_gap_eV": 3.09, "stable_charges": [2, 1, 0], "further_charges_may_be_stable": true, "transition_levels": [{"charges": "+2/+1", "above_valence_band_eV": 1.2, "below_conduction_band_eV": 1.89}, {"charges": "+1/0", "above_valence_band_eV": 1.24, "below_conduction_band_eV": 1.85}]}, "ground_state": {"method": "r²SCAN", "program": "our DFT code", "energy_above_hull_meV_per_atom": 15, "magnetic_order": "none"}, "notes_on_the_results": {"notes": ["VASP then ran DD-RSH-CAM on three of the defect's structures and on the perfect cell, with the atoms held. Those are the states that were stable in r²SCAN or might become so, and the hybrid hasn't tested any other charge. The valence-band top is the perfect cell's highest level, moved by r²SCAN's step from its k-point to the true top, and the gap of 3.1 eV is DD-RSH-CAM's by our DFT code. DD-RSH-CAM's share of exact exchange falls from 100% at short range to 20% at long range, which is the inverse of the crystal's electronic permittivity, and is half way between at 0.3 Å. In our tests DD-RSH-CAM gives Cu₂O its measured gap, but makes those of CuCl, CuBr and CuI 0.5 to 0.8 eV too wide.", "As the Fermi level rises through the gap, the defect's charge goes from +2 to +1, then 0. (+2/+1) lies 1.20 eV above the valence-band top and 1.89 eV below the conduction-band bottom. (+1/0) lies 1.24 eV above the valence-band top and 1.85 eV below the conduction-band bottom. No negative state was found to be stable in the gap.", "Counting from the valence-band top, the study from r²SCAN's energies, in HSE06's gap of 2.1 eV, has no level in the gap.", "At a charge of +2, its 4 nearest Cu (at first 2.39 Å away) move about 0.35 Å outwards. At a charge of +1, with one unpaired electron, its 4 nearest Cu (at first 2.39 Å away) move about 0.1 Å inwards. At a charge of 0, its 4 nearest Cu (at first 2.39 Å away) move about 0.25 Å inwards.", "No run was made at a negative charge, since the search stops where PBEsol shows no level of the defect's own for more electrons, so such a state isn't ruled out.", "The charge +1 is stable by only 0.02 eV, which is within this method's error, so it may not be stable at all."]}, "run_times": {"this_property": ["Our DFT code, r²SCAN DFPT permittivity and Born charges with their ground state (16 atoms, 98 k-points, further k-points of its own for the field's response): 48 s on 16 vCPUs (AMD EPYC).", "Our DFT code, RPA@r²SCAN dielectric matrix at one q-point with its ground state (16 atoms, 4 k-points, 978 empty bands, 150 eV screening cutoff): 30 s on 16 vCPUs (AMD EPYC).", "Our DFT code, DD-RSH-CAM single point (16 atoms, 98 k-points): 1.9 min on 16 vCPUs (AMD EPYC).", "Our DFT code, r²SCAN single point (16 atoms, 36 k-points): 10 s on 4 vCPUs (AMD EPYC).", "Our DFT code, HSE06 single point (16 atoms, 98 k-points): 77 s on 16 vCPUs (AMD EPYC).", "Our DFT code, r²SCAN single point with band energies (16 atoms, 98 k-points, bands at 4 k-points): 14 s on 4 vCPUs (AMD EPYC).", "Our DFT code, r²SCAN DFPT Γ-point phonons, permittivity and Born charges with their ground state (16 atoms, 98 k-points, further k-points of its own for the field's response): 64 s on 16 vCPUs (AMD EPYC).", "pydefect, finite-size charge corrections, 8 runs: 2 to 3 s each on 4 vCPUs (AMD EPYC), summing to 19 s.", "Its runs, timed or not, include those on the perfect crystal, and the semilocal search for the defect's structures."]}}